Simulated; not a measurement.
{"material": "amorphous SiO₂/largely crystalline HfO₂ with an oxide layer of 75% Mg and 25% Ta", "family": "dipole layers between amorphous silica and largely crystalline hafnia", "design": {"dopant": "Mg", "codopant": "Ta", "share": 25}, "added_cations_1e14_per_cm2": {"Mg": 5.44, "Ta": 1.81}, "method": "Learned potentials made this structure. NEP89 quenched the two films, and PET-MAD relaxed them, and then, with every mass set to 25 u, melted the middle of the stack at 5000 K, held it at 3200 K for 4.5 ps, cooled it to 1400 K in 9 ps and then to 100 K, and relaxed it. r²SCAN at 500 eV (PAW, Γ point, dipole correction) then relaxed it for up to 12 steps, towards 0.12 eV/Å. Atoms tagged 0 stayed where the potentials put them, and those tagged 2 moved as one body. The undoped stacks' and crystalline oxides' values were calculated beforehand in the DFT code, with the same PAW files. A threshold shift is the vacuum step of a blank, which is the same stack with a layer of HfO₂, less this stack's.", "check_against_measurements": "This method missed its check: for six elements, differences between mean shifts were 0.32 V off, where 0.25 was allowed and predicting no change gives 0.44. That supports a large change's direction, and not its size. The other quantities are unchecked.", "limits": "There is no silicon channel, gate metal or fixed charge, and the layer was put at the interface by hand. The potentials have no explicit long-range electrostatics. PET-MAD's energies favour large dipoles more than r²SCAN's do, so it probably exaggerates differences between layers. The slab's free faces can set its gap. The melt's height is fixed by an assumed volume for each oxide, which the added thickness mostly repeats.", "note": "This is one small glass. Its step scatters from glass to glass by 0.6 to 1.2 V, depending on the layer, so only the mean of many is a prediction. A state's shares are as the DFT code divides it among the atoms, and another division would give other shares.", "zero_of_the_shifts": "The blank only adds HfO₂ to HfO₂, which should shift nothing, yet its vacuum step lies 0.26 ± 0.05 V from that of the stack with no layer, for an unknown cause. So the zero of these shifts is unsure by about that much, and those from the blank were mostly more negative than the measured ones.", "threshold_shift_of_all_cells_V": {"mean": -0.267, "standard_error": 0.081, "cells": 128, "mean_from_the_stack_with_no_layer": -0.003}, "r2SCAN": {"vacuum_step_hafnia_less_silica_eV": 0.029, "slab_gap_eV": 4.153, "highest_filled_state_shares": {"Si": 0.0, "O": 0.95, "Hf": 0.04, "Ta": 0.0, "Mg": 0.0}, "lowest_empty_state_shares": {"Si": 0.3, "O": 0.67, "Hf": 0.0, "Ta": 0.01, "Mg": 0.02}, "threshold_shift_V": -0.881, "largest_force_left_eV_per_angstrom": 0.114, "dopants": {"Mg": {"effective_coordination_number": 4.31, "oxygen_bond_angstrom": 2.013, "share_of_its_oxygens_on_Si": 0.24, "share_of_its_oxygens_on_Hf": 0.67}, "Ta": {"effective_coordination_number": 4.15, "oxygen_bond_angstrom": 1.868, "share_of_its_oxygens_on_Si": 0.11, "share_of_its_oxygens_on_Hf": 0.56}}, "Si_O_Si_bridges": 43, "oxygens_on_one_Si": 10, "O_O_bonds": 0}, "structure_from_the_learned_potentials": {"cell_angstrom": [10.5, 10.5, 28.0], "elements": "Si O Si O O O O O O Si O O O O Si Si O Si O Si O O O O Si O Si Si O O Si O O Si Si Si O O O Si O Si O O O Si Si Si Si O O O O O O O O O O O Si Si O O Si O O Si O O O O O O O Hf Hf O O Hf O O O Hf O O Hf O Hf O O Hf O Hf O O Hf Hf O O Hf O O Hf O O O O Hf Hf Hf O O O O O Hf O Hf O O O O O O O O Hf Hf O O O Hf Hf Hf O O O O O O Hf Hf O O Ta O O O O O O Mg Mg O Ta O O Mg Mg Mg O Mg", "tags": "0001010000110101000111100111100111110110010100100001100100011101111000111121211111212121212121111122121121212222111221222221121112212212122212221111111111111111111", "positions_angstrom": [[9.522, 5.212, 6.255], [1.116, 10.161, 7.465], [8.882, 2.516, 6.248], [2.524, 9.826, 11.448], [2.77, 6.05, 5.422], [8.156, 2.938, 12.221], [8.828, 3.955, 5.471], [6.67, 3.954, 8.821], [2.35, 8.626, 5.54], [1.227, 9.735, 5.876], [10.149, 3.785, 16.967], [8.801, 5.427, 12.624], [7.623, 1.512, 5.981], [4.08, 8.131, 10.009], [9.323, 7.994, 6.194], [3.427, 4.456, 8.986], [2.025, 3.406, 5.16], [4.542, 7.228, 8.705], [2.175, 1.933, 7.21], [1.744, 0.779, 10.828], [8.369, 1.033, 10.447], [0.612, 1.239, 9.544], [2.345, 2.242, 11.447], [5.944, 7.46, 7.887], [6.15, 8.318, 6.507], [2.091, 7.243, 11.722], [9.818, 2.551, 15.919], [0.214, 8.75, 8.722], [2.817, 0.512, 9.402], [8.635, 5.38, 7.622], [1.447, 2.0, 5.753], [7.104, 9.23, 10.239], [6.09, 2.16, 10.768], [9.318, 6.133, 14.037], [9.105, 4.142, 11.653], [1.748, 3.752, 11.381], [1.71, 0.561, 5.032], [4.238, 3.111, 9.267], [8.824, 7.637, 14.434], [3.375, 7.465, 5.99], [9.518, 6.581, 5.412], [7.392, 1.626, 11.602], [7.717, 8.217, 6.087], [4.412, 5.714, 9.253], [3.365, 7.484, 7.616], [2.111, 4.739, 6.136], [2.609, 8.403, 10.7], [8.258, 4.146, 8.598], [6.875, 0.624, 7.147], [3.033, 4.495, 7.432], [9.944, 7.774, 7.7], [6.979, 0.526, 12.729], [0.164, 3.731, 11.697], [5.924, 9.937, 6.599], [8.842, 2.826, 7.846], [9.703, 9.432, 9.699], [4.935, 7.755, 5.535], [0.576, 4.932, 6.634], [10.242, 9.147, 5.506], [1.522, 8.274, 9.443], [8.22, 10.15, 9.617], [5.771, 2.665, 9.267], [5.98, 1.523, 8.139], [5.725, 7.591, 12.824], [1.902, 6.25, 13.008], [8.832, 4.444, 10.08], [2.973, 6.757, 14.108], [1.67, 0.915, 8.363], [10.326, 1.927, 5.876], [8.086, 10.448, 7.992], [2.113, 4.433, 9.939], [0.454, 6.266, 13.76], [8.54, 8.921, 19.097], [10.231, 9.212, 17.246], [1.517, 4.668, 22.963], [1.554, 10.27, 17.457], [8.522, 6.113, 21.433], [6.78, 1.218, 17.522], [1.112, 10.165, 15.213], [10.295, 7.778, 18.852], [1.624, 3.637, 18.722], [1.449, 1.094, 19.153], [6.765, 2.277, 20.957], [10.354, 2.568, 18.844], [1.51, 2.225, 22.9], [5.547, 5.426, 15.188], [3.265, 3.52, 22.539], [1.514, 6.433, 19.352], [6.767, 3.527, 22.544], [3.106, 1.813, 14.107], [5.02, 9.919, 22.96], [3.333, 2.54, 18.748], [10.264, 7.52, 20.942], [3.239, 7.674, 18.795], [8.638, 1.199, 19.292], [1.517, 8.902, 18.987], [8.438, 10.394, 17.65], [4.986, 10.291, 17.653], [6.77, 10.247, 21.146], [8.522, 9.925, 22.957], [6.859, 2.672, 18.84], [3.27, 4.991, 21.148], [6.981, 6.613, 17.197], [6.775, 7.77, 18.897], [10.266, 10.246, 21.136], [3.291, 6.185, 17.366], [3.264, 2.27, 20.952], [10.297, 6.42, 17.353], [5.02, 0.862, 21.437], [10.27, 8.774, 22.526], [1.517, 0.859, 21.425], [10.258, 2.274, 20.946], [3.198, 1.206, 17.16], [8.333, 2.417, 15.377], [8.504, 6.379, 19.288], [8.518, 2.232, 22.909], [5.02, 6.11, 21.436], [0.363, 2.488, 14.712], [3.271, 8.772, 22.53], [6.78, 7.525, 20.951], [3.273, 7.519, 20.947], [3.272, 10.243, 21.139], [5.014, 4.671, 22.968], [3.249, 9.168, 17.279], [4.969, 8.82, 19.111], [1.519, 7.477, 22.895], [4.862, 1.09, 19.261], [1.321, 1.048, 13.827], [8.617, 5.261, 17.516], [8.529, 7.481, 22.908], [6.769, 4.998, 21.154], [0.599, 0.612, 12.074], [8.518, 0.866, 21.431], [1.519, 6.105, 21.429], [5.111, 5.191, 17.428], [5.012, 2.228, 22.913], [8.637, 3.742, 18.994], [5.025, 7.478, 22.906], [8.519, 4.676, 22.964], [10.268, 4.992, 21.143], [5.145, 6.324, 19.208], [6.775, 8.775, 22.536], [10.265, 3.521, 22.535], [1.52, 9.919, 22.95], [6.742, 9.215, 17.428], [4.853, 6.94, 14.309], [8.263, 10.029, 15.572], [5.19, 0.433, 15.648], [2.339, 4.748, 12.536], [8.705, 5.216, 15.242], [5.795, 2.705, 14.553], [3.943, 3.544, 16.728], [9.956, 9.074, 15.235], [7.116, 4.01, 15.112], [6.878, 4.033, 17.187], [4.32, 2.099, 15.449], [10.142, 1.349, 17.093], [5.034, 3.694, 18.964], [7.264, 8.221, 15.732], [6.426, 9.195, 11.986], [7.08, 0.963, 14.772], [5.306, 8.216, 15.475], [1.47, 5.321, 17.695]]}, "structure_after_r2SCAN": {"cell_angstrom": [10.5, 10.5, 28.0], "elements": "Si O Si O O O O O O Si O O O O Si Si O Si O Si O O O O Si O Si Si O O Si O O Si Si Si O O O Si O Si O O O Si Si Si Si O O O O O O O O O O O Si Si O O Si O O Si O O O O O O O Hf Hf O O Hf O O O Hf O O Hf O Hf O O Hf O Hf O O Hf Hf O O Hf O O Hf O O O O Hf Hf Hf O O O O O Hf O Hf O O O O O O O O Hf Hf O O O Hf Hf Hf O O O O O O Hf Hf O O Ta O O O O O O Mg Mg O Ta O O Mg Mg Mg O Mg", "tags": "0001010000110101000111100111100111110110010100100001100100011101111000111121211111212121212121111122121121212222111221222221121112212212122212221111111111111111111", "positions_angstrom": [[9.522, 5.212, 6.255], [1.116, 10.161, 7.465], [8.882, 2.516, 6.248], [2.639, 9.84, 11.464], [2.77, 6.05, 5.422], [8.26, 3.018, 12.154], [8.828, 3.955, 5.471], [6.67, 3.954, 8.821], [2.35, 8.626, 5.54], [1.227, 9.735, 5.876], [10.816, 3.769, 16.644], [9.091, 5.506, 12.455], [7.623, 1.512, 5.981], [4.161, 8.213, 9.94], [9.323, 7.994, 6.194], [3.448, 4.441, 8.975], [2.025, 3.406, 5.16], [4.542, 7.228, 8.705], [2.175, 1.933, 7.21], [1.764, 0.76, 10.775], [8.445, 1.135, 10.339], [0.658, 1.338, 9.531], [2.46, 2.173, 11.422], [5.944, 7.46, 7.887], [6.15, 8.318, 6.507], [2.363, 7.203, 11.654], [10.504, 2.523, 15.617], [0.253, 8.733, 8.722], [2.807, 0.422, 9.366], [8.635, 5.38, 7.622], [1.447, 2.0, 5.753], [7.206, 9.271, 10.226], [6.155, 2.16, 10.782], [9.729, 6.158, 13.829], [9.272, 4.152, 11.571], [1.872, 3.695, 11.348], [1.71, 0.561, 5.032], [4.268, 3.104, 9.271], [9.277, 7.67, 14.168], [3.375, 7.465, 5.99], [9.518, 6.581, 5.412], [7.518, 1.676, 11.563], [7.717, 8.217, 6.087], [4.39, 5.726, 9.271], [3.365, 7.484, 7.616], [2.111, 4.739, 6.136], [2.719, 8.434, 10.676], [8.258, 4.146, 8.598], [6.875, 0.624, 7.147], [3.033, 4.495, 7.432], [9.944, 7.774, 7.7], [7.268, 0.521, 12.663], [0.302, 3.676, 11.674], [5.924, 9.937, 6.599], [8.842, 2.826, 7.846], [9.788, 9.504, 9.666], [4.935, 7.755, 5.535], [0.576, 4.932, 6.634], [10.242, 9.147, 5.506], [1.547, 8.266, 9.479], [8.294, 10.205, 9.601], [5.799, 2.652, 9.287], [5.98, 1.523, 8.139], [6.039, 7.475, 12.595], [2.293, 6.183, 12.916], [8.948, 4.438, 10.016], [3.404, 6.639, 13.985], [1.67, 0.915, 8.363], [10.326, 1.927, 5.876], [8.086, 10.448, 7.992], [2.114, 4.361, 9.881], [0.851, 6.233, 13.627], [9.206, 8.879, 18.789], [10.88, 9.17, 16.938], [2.204, 4.631, 22.624], [2.208, 10.218, 17.155], [9.209, 6.076, 21.094], [7.479, 1.214, 17.123], [1.753, 10.085, 14.939], [10.957, 7.73, 18.52], [2.295, 3.604, 18.392], [2.122, 1.059, 18.827], [7.452, 2.24, 20.618], [11.028, 2.547, 18.527], [2.198, 2.187, 22.561], [6.133, 5.372, 14.918], [3.953, 3.483, 22.2], [2.197, 6.385, 18.997], [7.454, 3.49, 22.205], [3.757, 1.646, 13.75], [5.707, 9.881, 22.621], [3.994, 2.505, 18.428], [10.951, 7.483, 20.603], [3.899, 7.629, 18.464], [9.299, 1.165, 18.965], [2.176, 8.862, 18.673], [9.112, 10.355, 17.361], [5.63, 10.229, 17.342], [7.457, 10.21, 20.807], [9.21, 9.888, 22.618], [7.523, 2.617, 18.502], [3.957, 4.954, 20.809], [7.627, 6.587, 16.889], [7.438, 7.734, 18.579], [10.954, 10.209, 20.797], [3.973, 6.164, 16.998], [3.952, 2.233, 20.613], [10.954, 6.384, 17.011], [5.707, 0.824, 21.098], [10.957, 8.737, 22.187], [2.205, 0.821, 21.086], [10.946, 2.237, 20.607], [3.838, 1.15, 16.845], [9.04, 2.429, 15.015], [9.18, 6.345, 18.96], [9.205, 2.195, 22.57], [5.707, 6.072, 21.097], [1.138, 2.445, 14.488], [3.958, 8.735, 22.191], [7.467, 7.488, 20.612], [3.961, 7.481, 20.608], [3.959, 10.206, 20.8], [5.701, 4.633, 22.629], [3.898, 9.118, 16.963], [5.621, 8.774, 18.793], [2.207, 7.44, 22.556], [5.573, 1.066, 18.91], [1.918, 0.943, 13.552], [9.266, 5.225, 17.213], [9.217, 7.444, 22.569], [7.456, 4.961, 20.815], [0.687, 0.566, 12.03], [9.205, 0.828, 21.092], [2.206, 6.067, 21.09], [5.762, 5.127, 17.142], [5.7, 2.19, 22.574], [9.307, 3.696, 18.673], [5.712, 7.441, 22.567], [9.206, 4.638, 22.625], [10.956, 4.954, 20.804], [5.803, 6.284, 18.885], [7.462, 8.738, 22.197], [10.952, 3.484, 22.196], [2.208, 9.881, 22.611], [7.397, 9.202, 17.145], [5.306, 6.861, 14.152], [8.897, 10.026, 15.294], [5.8, 0.361, 15.356], [2.614, 4.667, 12.415], [9.221, 5.214, 15.025], [6.386, 2.661, 14.341], [4.561, 3.478, 16.436], [10.546, 9.046, 14.938], [7.71, 3.958, 14.83], [7.529, 3.994, 16.891], [4.887, 2.003, 15.153], [10.798, 1.32, 16.781], [5.69, 3.655, 18.662], [7.821, 8.216, 15.466], [6.699, 9.201, 12.019], [7.689, 0.98, 14.661], [5.861, 8.17, 15.239], [2.138, 5.28, 17.329]]}, "run_times": ["melt and quench of 2 cells with the learned potential PET-MAD, 64 runs (163 atoms): 2,509 to 5,820 s each on 4 vCPUs (AMD EPYC, Intel Xeon).", "r²SCAN relaxation, 128 runs (163 atoms): 96 to 949 s each on 16 vCPUs (AMD EPYC, Intel Xeon).", "HSE06 single point, 4 runs (163 atoms): 372 to 1,101 s each on 16 vCPUs (AMD EPYC, Intel Xeon)."]}